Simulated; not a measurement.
{"formula": "La2MgS3", "space_group": "P-3m1", "property": "optical response and colour of a metal", "method": {"name": "r²SCAN", "program": "dft", "known_error": "In our tests on 21 metals, its reflectance near 633 nm missed the measured one by 4 percentage points in the median, but by 19 to 28 in copper, TiN and AuAl₂, and in an earlier test by 38 in VN."}, "notes": ["The spectrum is that of independent particles, without local fields or spin–orbit coupling. The free electrons' damping isn't calculated, but taken as 0.1 eV. The transitions between bands are smeared by 0.1 eV, and their lifetimes, which would smooth peaks and dips, are left out.", "A reflectance is a flat surface's at normal incidence, and the colour is that of its mirror reflection in daylight. They and ε are means over polarisations. The film is free-standing and has that mean ε, and the sunlight is AM1.5G. The sphere is far smaller than the wavelength, and a value for a range is a mean over photon energy. The dip is the lowest clear local minimum from 390 to 750 nm, and its place is only rough.", "r²SCAN misplaces the f levels of La, so the transitions from or to them are unreliable.", "The lowest plasmon is taken as the first energy at which ε₁ rises through zero with an ε₂ under 2, or under 5 if that zero is sharp. The strongest peak of energy loss can lie far higher."], "values": {"unscreened_plasma_energy_of_free_electrons_eV": 3.19, "least_unscreened_plasma_energy_over_polarisations_eV": 0.66, "polarisation_of_plasmon_and_onset": "across c", "lowest_plasmon_eV": 2.07, "interband_onset_eV": null, "width_of_clear_window_above_plasmon_eV": 0.0, "reflectance_percent": {"450 nm": 16, "550 nm": 26, "633 nm": 46, "650 nm": 49}, "permittivity_at_633_nm": {"ε1": -3.4, "ε2": 4.1}, "dip_in_reflectance": {"wavelength_nm": 500, "reflectance_percent": 10}, "interband_ε2": {"0.5 eV": 16, "0.75 eV": 2.8, "1 eV": 2.7, "1.25 eV": 9.6, "1.5 eV": 18, "2 eV": 3.4, "3 eV": 2.7, "5 eV": 5.6}, "plasmonic_quality_−ε1/ε2_at_633_nm": 0.83, "colour_CIELAB": {"L*": 58, "a*": 17, "b*": 22, "C*": 27}, "sunlight_absorbed_by_an_opaque_piece_percent": 53, "daylight_through_a_10_nm_film_percent": 77, "width_of_hyperbolic_range_eV": 0.98, "absorption_of_a_small_sphere_in_water_um2_per_um3": {"400 to 700 nm": 25, "700 to 1350 nm": 17}, "mean_interband_ε2_from_800_to_2500_nm": 8.1}, "structure": {"cell": {"a": 3.981, "c": 10.077}, "sites": [["La", "2d", "1/3", "2/3", 0.3311], ["Mg", "1a", 0, 0, 0], ["S", "1b", 0, 0, 0.5], ["S", "2d", "1/3", "2/3", 0.861]], "relaxed_in": "r²SCAN", "starting_structure": "a calculated one from the Open Quantum Materials Database"}, "ground_state": {"method": "r²SCAN", "program": "dft", "energy_above_hull_meV_per_atom": 86, "magnetic_order": "none"}, "notes_on_the_results": {"notes": ["The free electrons' plasma energy is 3.19 eV (3.9 across c and 0.7 along c). The plasmon is given for light polarised across c, where the crystal conducts best. With the transitions between bands, the lowest plasmon lies at 2.07 eV, where that polarisation's ε₁ rises through zero and ε₂, with the free electrons' part, is 1.6. By axis, the lowest plasmons are: 2.07 eV across c and 2.42 eV (a zero at 0.11 eV is too damped) along c.", "Up to 8 eV, the mean ε₂ of the transitions between bands has local peaks of 19 at 1.5 eV, 3.0 at 2.8 eV and 9.8 at 6.5 eV. For light polarised across c, the ε₂ of the transitions between bands is already over 1 at 0.3 eV, the lowest energy that is looked at, so no onset is given. It is over 1 at the plasmon, so no clear window, in which it would stay under 1, opens there.", "At 633 nm, by axis, ε is −1.2 + 2.2i across c and −7.8 + 7.8i along c. Depending on the polarisation, it reflects 37% across c and 65% along c, a contrast of 28 points.", "Between 0.5 and 5 eV, a small sphere of it in water absorbs with its most prominent peak at 2.28 eV, where its cross-section for each volume is 43 μm² per μm³ and ε is −2.7 + 2.2i for the polarisation that absorbs most. The sphere's plasmon needs ε₁ near −3.5 and a small ε₂.", "From 0.3 eV, the lowest energy that is looked at, to 1.28 eV the crystal is hyperbolic: ε₁ is negative for one polarisation and positive for another, and in both larger in size than ε₂. The loss matters least at 0.76 eV, where ε is −33 + 6.9i across c and 19 + 1.0i along c. Its upper end is set by the negative ε₁, and just beyond it ε is −5.1 + 5.2i across c."]}, "run_times": {"this_property": ["r²SCAN single point with independent-particle optics (6 atoms, 605 k-points, 90 bands, k·p interpolation between the k-points): 47 s on 4 vCPUs (AMD EPYC)."]}}